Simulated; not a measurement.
{"formula": "LiCdSbF6", "space_group": "P312", "property": "relaxed structure and formation energy", "method": {"name": "r²SCAN", "program": "dft", "known_error": "On oxides and halides in our tests, it missed measured formation enthalpies by 0.07 eV per atom and volumes by 1% on average. Its competing phases and elements may have used any of our builds. Put on one zero, their energies agreed within 0.13 meV per atom in nine of ten, but about one magnetic run in fifty ended in another state."}, "notes": ["A learned potential took the relaxation's first steps, and DFT finished it. No distortion of lower symmetry was looked for, except any that an order of spins or orbitals brings, so the crystal may be unstable against one.", "The values with spin–orbit coupling rest on a further run, with no atom moved. All the others leave it out.", "The hull is built from a list of measured and predicted phases of these elements, in the same method. Most of those were relaxed by a learned potential and then loosely by DFT, which in a few left the potential's cell as it was.", "Through its 6 F, Li shares edges with 3 Cd, and corners with 6 Sb. Through its 6 F, Cd shares edges with 3 Li, and corners with 6 Sb. Through its 6 F, Sb shares corners with 6 Li and 6 Cd.", "The formation energy is relative to bcc Li, hcp Cd, rhombohedral Sb and F₂ molecules.", "Our list of phases has no other structure of this formula, so none was compared.", "The gap of a halide in r²SCAN is typically 25 to 35% too narrow, by our tests."], "structure": {"cell": {"a": 5.395, "c": 4.898}, "sites": [["Li", "1a", 0, 0, 0], ["Cd", "1c", "1/3", "2/3", 0], ["Sb", "1f", "2/3", "1/3", 0.5], ["F", "6l", 0.3214, 0.0113, 0.7628]], "relaxed_in": "r²SCAN", "before_relaxation": {"source": "a calculated one from the Alexandria database", "space_group": "P312", "cell": {"a": 5.49, "c": 4.949}, "sites": [["Li", "1a", 0, 0, 0], ["Cd", "1c", "1/3", "2/3", 0], ["Sb", "1f", "2/3", "1/3", 0.5], ["F", "6l", 0.3259, 0.0135, 0.7609]]}}, "values": {"formation_energy_eV_per_atom": -2.542, "energy_above_hull_meV_per_atom": 103, "cohesive_energy_eV_per_atom": 3.71, "band_gap_eV": 3.63, "gap_is_direct": false, "least_direct_gap_eV": 3.97, "density_g_per_cm3": 4.78, "volume_Å3_per_atom": 13.72, "magnetic_order": "none", "formation_energy_with_spin_orbit_eV_per_atom": -2.535, "band_gap_with_spin_orbit_eV": 3.58, "least_direct_gap_with_spin_orbit_eV": 3.79, "dimensions_of_bonding": 3, "is_polar": false, "nearest_neighbours_Å": {"Li–F": 2.06, "Cd–F": 2.22, "Sb–F": 2.22}, "neighbours": {"Li": "6 F at 2.06 Å [LiF₆ octahedron]", "Cd": "6 F at 2.22 Å [CdF₆ octahedron, angles 83 to 95°]", "Sb": "6 F at 2.22 Å [SbF₆ octahedron, angles 87 to 94°]", "F": "1 Li at 2.06 Å, 1 Sb at 2.22 Å and 1 Cd at 2.22 Å"}, "shortest_distances_of_other_pairs_Å": {"Li–Cd": 3.11, "Li–Sb": 3.96, "Cd–Sb": 3.96}, "lowest_mixture_of_other_formulas": [{"formula": "LiSbF4", "space_group": "P2_13", "share_of_atoms": 0.667, "formation_energy_eV_per_atom": -2.721, "structure_is_from": "the Materials Project"}, {"formula": "CdF2", "space_group": "Fm-3m", "share_of_atoms": 0.333, "formation_energy_eV_per_atom": -2.495, "structure_is_from": "the Materials Project"}], "energy_above_that_mixture_meV_per_atom": 103}, "notes_on_the_results": {"notes": ["No moments survive from a start with parallel spins.", "The band gap is indirect, from a point near k = (0.34, 0.33, 0.23) to A. The least direct gap lies at a point near k = (0.34, 0.33, 0.19). Here k is in the reciprocal axes of the conventional cell."]}, "run_times": {"relaxation_and_ground_state": ["The learned potential PET-MAD, first guess at the structure, which DFT may not use (9 atoms): 8 s on 4 vCPUs (AMD EPYC).", "r²SCAN single point, 3 runs (9 atoms): from 10 s (4×4×4 k-mesh) to 20 s (392 k-points) on 4 vCPUs (Intel Xeon), summing to 47 s.", "r²SCAN relaxation (9 atoms, 96 k-points, 5 steps): 16 s on 4 vCPUs (Intel Xeon).", "r²SCAN single point with band energies, 3 runs (9 atoms, 96 k-points): from 10 s (bands at 23 k-points) to 23 s (bands at 82 k-points) on 4 vCPUs (Intel Xeon), summing to 53 s.", "r²SCAN+SOC single point with band energies (9 atoms, 4×4×4 k-mesh, bands at 11 k-points): 17 s on 4 vCPUs (Intel Xeon).", "Together these used 9.4 vCPU-minutes."]}}